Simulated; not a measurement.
{"formula": "TlHgBr2F", "space_group": "P2_1/m", "property": "relaxed structure and formation energy", "method": {"name": "r²SCAN+rVV10", "program": "our DFT code", "known_error": "On layered crystals in our tests, it missed measured formation enthalpies by 0.08 eV per atom and volumes by 1.9% on average. Its competing phases and elements may have used any of our builds. Put on one zero, their energies agreed within 0.13 meV per atom in nine of ten, but about one magnetic run in fifty ended in another state."}, "notes": ["The values with spin–orbit coupling rest on a further run, with no atom moved. All the others leave it out. In our tests on six compounds, our DFT code and VASP differed by 0.01 eV per atom on average in the coupling's effect on the formation energy.", "The hull is built from a list of measured and predicted phases of these elements, in the same method. Most of those were relaxed by a learned potential and then loosely by DFT, which in a few left the potential's cell as it was.", "Without spin–orbit coupling, which lowers free atoms of Tl, Pb, Bi and Po, the cohesive energy is too high.", "A label such as Br1 counts that element's sites, in the structure's order.", "Our list of phases has no other structure of this formula, so none was compared.", "Without spin–orbit coupling, the gap in r²SCAN+rVV10 of a halide of Tl or Pb is typically about 10% too narrow."], "structure": {"cell": {"a": 8, "b": 4.125, "c": 8.9, "beta": 106.77}, "sites": [["Tl", "2e", 0.2309, 0.25, 0.1005], ["Hg", "2e", 0.8412, 0.25, 0.3131], ["Br", "2e", 0.3934, 0.25, 0.7821], ["Br", "2e", 0.8781, 0.25, 0.6237], ["F", "2e", 0.8971, 0.25, 0.0748]], "relaxed_in": "r²SCAN+rVV10", "before_relaxation": {"source": "a calculated one from the Alexandria database", "space_group": "P2_1/m", "cell": {"a": 8.277, "b": 4.201, "c": 9.291, "beta": 105.71}, "sites": [["Tl", "2e", 0.2238, 0.25, 0.092], ["Hg", "2e", 0.8459, 0.25, 0.3168], ["Br", "2e", 0.3804, 0.25, 0.7738], ["Br", "2e", 0.8844, 0.25, 0.6221], ["F", "2e", 0.8986, 0.25, 0.0766]]}}, "values": {"formation_energy_eV_per_atom": -1.077, "energy_above_hull_meV_per_atom": 7, "cohesive_energy_eV_per_atom": 2.47, "band_gap_eV": 2.41, "gap_is_direct": false, "least_direct_gap_eV": 2.59, "density_g_per_cm3": 6.89, "volume_Å3_per_atom": 28.12, "magnetic_order": "none", "formation_energy_with_spin_orbit_eV_per_atom": -1.034, "band_gap_with_spin_orbit_eV": 2.37, "least_direct_gap_with_spin_orbit_eV": 2.54, "dimensions_of_bonding": 2, "is_polar": false, "nearest_neighbours_Å": {"Hg–F": 2.29, "Tl–F": 2.61, "Hg–Br": 2.69}, "neighbours": {"Tl": "3 F at 2.61 Å and 5 Br (1 at 3.44, 2 at 3.50 and 2 at 3.54 Å)", "Hg": "1 F at 2.29 Å and 5 Br (1 at 2.69, 2 at 2.75 and 2 at 2.98 Å) [HgFBr₅ octahedron, uneven bonds, angles 81 to 100°]", "Br1": "2 Hg at 2.75 Å (97° apart) and 3 Tl (1 at 3.44 and 2 at 3.54 Å)", "Br2": "3 Hg (1 at 2.69 and 2 at 2.98 Å) and 2 Tl at 3.50 Å", "F": "1 Hg at 2.29 Å and 3 Tl at 2.61 Å"}, "lowest_mixture_of_other_formulas": [{"formula": "TlHgBr3", "space_group": "Pnma", "share_of_atoms": 0.4, "formation_energy_eV_per_atom": -0.725, "structure_is_by_analogy": true}, {"formula": "Tl3F5", "space_group": "Pnma", "share_of_atoms": 0.32, "formation_energy_eV_per_atom": -2.031, "structure_is_from": "Alexandria"}, {"formula": "HgBr", "space_group": "I4/mmm", "share_of_atoms": 0.16, "formation_energy_eV_per_atom": -0.492, "structure_is_from": "the Materials Project"}, {"formula": "HgBr2", "space_group": "Cmc2_1", "share_of_atoms": 0.12, "formation_energy_eV_per_atom": -0.542, "structure_is_from": "the Materials Project"}], "energy_above_that_mixture_meV_per_atom": 7}, "notes_on_the_results": {"notes": ["DFT reaches this structure both by itself and after a learned potential has taken the relaxation's first steps. No distortion of lower symmetry was looked for, except any that an order of spins or orbitals brings, so the crystal may be unstable against one.", "Through its 5 Br and 3 F, Tl shares faces with 2 Tl and 1 Hg, edges with 4 Tl and 3 Hg, and corners with 6 Hg. Through its 5 Br and 1 F, Hg shares a face with 1 Tl, edges with 3 Tl and 4 Hg, and corners with 6 Tl.", "The strongest bonds, judged by their lengths, form layers, and the shortest contact between those is Tl–Br at 3.54 Å.", "The formation energy is relative to hcp Tl, solid Hg, solid Br₂ and F₂ molecules.", "No moments survive from a start with parallel spins.", "The band gap is indirect, from Γ to a point near k = (0.37, 0, 0.37). The least direct gap lies at a point near k = (0.4, 0, 0.04). Here k is in the reciprocal axes of the conventional cell."]}, "run_times": {"relaxation_and_ground_state": ["The learned potential PET-MAD, first guess at the structure, which DFT may not use (10 atoms): 13 s on 4 vCPUs (Intel Xeon).", "Our DFT code, r²SCAN+rVV10 single point, 3 runs (10 atoms): from 9 s (24 k-points) to 20 s (36 k-points, spin-polarised) on 4 vCPUs (Intel Xeon), summing to 49 s.", "Our DFT code, r²SCAN+rVV10 relaxation, 3 runs (10 atoms): from 5 s (144 k-points, 2 steps) to 13 s (36 k-points, 16 steps) on 16 vCPUs, summing to 28 s.", "Our DFT code, r²SCAN+rVV10 relaxation, 2 runs (10 atoms, 24 k-points): 15 s (5 steps) and 29 s (9 steps) on 4 vCPUs (Intel Xeon).", "Our DFT code, r²SCAN+rVV10 single point with band energies (10 atoms, 36 k-points, bands at 84 k-points): 10 s on 16 vCPUs (Intel Xeon).", "Our DFT code, r²SCAN+rVV10 single point with band energies, 3 runs (10 atoms, 36 k-points): from 16 s (bands at 10 k-points) to 23 s (bands at 35 k-points) on 4 vCPUs (Intel Xeon), summing to 56 s.", "Our DFT code, r²SCAN+rVV10+SOC single point with band energies (10 atoms, 24 k-points, bands at 16 k-points): 12 s on 16 vCPUs (Intel Xeon).", "Together these used 24 vCPU-minutes."]}}